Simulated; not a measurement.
{"formula": "Hf2CuAl", "space_group": "P4/mmm", "property": "orbital make-up of the electronic states", "method": {"name": "r²SCAN, with Löwdin's projections of the states", "program": "our DFT code", "known_error": "In our tests on 61 crystals, our DFT code and VASP agreed within 0.05 eV on a centre and 1 point on a share nine times in ten, but another choice of orbitals often changes a share by 10 to 60% of itself, and typically moves a centre by 0.1 eV, or by 0.3 for an early metal's d and 0.7 for a metal's p."}, "notes": ["Our DFT code projects the states on free atoms' orbitals, made orthogonal by Löwdin's method, and our own script averages over energy, so counts and shares are approximate.", "A shell's centre is the mean energy of the middle 80% of its filled states, over all its element's atoms, and its marks are the means around their 10% and 90% points. Its count includes its share of the bonds, so a formally empty shell has one too.", "Energies are from the Fermi level, and states are counted down to −12 eV, or −17 for Hf 5d and Al 3p. A shell may have gaps between its marks, so its centre is a mean and needn't be a level. Weight in a distant band can pull a mark far out, and the centre too.", "Densities of states are of both spins, and are converged to about 5%, except beside narrow peaks and in dips. Those at the Fermi level are averaged over about 0.1 eV, so beside a steep edge they take in its tail.", "The rest of the states lies in shells that aren't named, such as most elements' outer s, or in no orbital, as between the atoms. Most metals' empty p shells aren't projected on, so their neighbours' counts and shares take in part of that weight.", "These states are calculated without spin–orbit coupling, which would split Hf 5d."], "values": {"filled_shells": {"Hf 5d": {"electrons_per_atom": 3.2, "centre_eV": -2.15, "lower_mark_eV": -5.0, "upper_mark_eV": -0.4}, "Cu 3d": {"electrons_per_atom": 9.6, "centre_eV": -3.55, "lower_mark_eV": -4.2, "upper_mark_eV": -2.5}, "Al 3p": {"electrons_per_atom": 2.3, "centre_eV": -3.09, "lower_mark_eV": -6.6, "upper_mark_eV": -1.0}}, "states_at_the_fermi_level_per_eV_per_atom": 0.63, "mean_states_per_eV_per_atom_in_ranges_from_the_fermi_level": {"−1.5 to 0 eV": 0.68, "−0.3 to 0 eV": 0.59, "0 to 0.3 eV": 0.61, "0 to 1.5 eV": 0.64}, "shares_at_the_fermi_level_percent": {"Hf 5d": 77, "Al 3p": 6, "Cu 3d": 4, "the rest": 12}, "states_at_the_fermi_level_per_eV_per_atom_of_its_element": {"Hf 5d": 0.97, "Cu 3d": 0.11, "Al 3p": 0.16}}, "structure": {"cell": {"a": 3.026, "c": 7.64}, "sites": [["Hf", "2g", 0, 0, 0.236], ["Cu", "1c", 0.5, 0.5, 0], ["Al", "1d", 0.5, 0.5, 0.5]], "relaxed_in": "r²SCAN", "starting_structure": "a calculated one from the Alexandria database"}, "ground_state": {"method": "r²SCAN", "program": "our DFT code", "energy_above_hull_meV_per_atom": 105, "magnetic_order": "none"}, "notes_on_the_results": {"notes": ["Within 1.5 eV of the Fermi level the density of states, per eV and atom and averaged over about 0.1 eV, is highest (1.01) at +0.55 eV. It stays above half of that from −1.68 to +1.13 eV, which reaches beyond those 1.5 eV. Within 1.5 eV of the Fermi level it is lowest (0.30) at the upper end of that range."]}, "run_times": {"this_property": ["Our DFT code, r²SCAN single point with density of states (4 atoms, 720 k-points, 4,356-point k-mesh for the density of states): 29 s on 4 vCPUs (Intel Xeon)."]}}